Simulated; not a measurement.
{"formula": "C15H15NO3S", "space_group": "P-1", "property": "orbital make-up of the electronic states", "method": {"name": "r²SCAN+rVV10, with Löwdin's projections of the states", "program": "our DFT code", "known_error": "In our tests on 61 crystals, our DFT code and VASP agreed within 0.05 eV on a centre and 1 point on a share nine times in ten, but another choice of orbitals often changes a share by 10 to 60% of itself, and typically moves a centre by 0.1 eV, or by 0.3 for an early metal's d and 0.7 for a metal's p."}, "notes": ["Our DFT code projects the states on free atoms' orbitals, made orthogonal by Löwdin's method, and our own script averages over energy, so counts and shares are approximate.", "A shell's centre is the mean energy of the middle 80% of its filled states, over all its element's atoms, and its marks are the means around their 10% and 90% points. Its count includes its share of the bonds, so a formally empty shell has one too.", "Energies are from the valence-band top, and states are counted down to −12 eV. A shell may have gaps between its marks, so its centre is a mean and needn't be a level. Weight in a distant band can pull a mark far out, and the centre too.", "The shares of the highest filled and the lowest empty state are means over any states that are degenerate with them. Those within 0.3 eV can differ, since a flatter band nearby can outweigh that state.", "The rest of the states lies in shells that aren't named, such as most elements' outer s, or in no orbital, as between the atoms.", "The remaining notes are on the crystal's structure and ground state.", "In a crystal of molecules, the gap in r²SCAN+rVV10 was typically 35 to 45% narrower than by G₀W₀ in our tests."], "caution": "Some of these results are doubtful; see the notes after them.", "structure": {"cell": {"a": 6.35, "b": 10.281, "c": 10.626, "alpha": 81.35, "beta": 72.67, "gamma": 84.3}, "sites": [["C", "2i", 0.0075, 0.1747, 0.0192], ["C", "2i", -0.014, 0.5117, 0.7343], ["C", "2i", 0.0027, 0.3918, 0.8303], ["C", "2i", 0.1507, 0.7038, 0.1456], ["C", "2i", 0.1473, 0.8129, 0.0517], ["C", "2i", 0.1569, 0.2714, 0.9965], ["C", "2i", 0.1582, 0.3817, 0.9019], ["C", "2i", 0.1683, 0.8983, 0.5992], ["C", "2i", 0.2387, 0.9956, 0.6525], ["C", "2i", 0.2921, 0.7792, 0.5863], ["C", "2i", 0.3144, 0.4874, 0.8847], ["C", "2i", 0.4275, 0.9729, 0.6961], ["C", "2i", 0.4538, 0.1489, 0.316], ["C", "2i", 0.5018, 0.0757, 0.7569], ["C", "2i", 0.4823, 0.7545, 0.6278], ["H", "2i", -0.0085, 0.9095, 0.9061], ["H", "2i", 0.0206, 0.9135, 0.5666], ["H", "2i", 0.1465, 0.0903, 0.6598], ["H", "2i", 0.2711, 0.692, 0.2009], ["H", "2i", 0.2662, 0.8873, 0.0331], ["H", "2i", 0.2725, 0.2644, 0.055], ["H", "2i", 0.2371, 0.5859, 0.8694], ["H", "2i", 0.3018, 0.4604, 0.6156], ["H", "2i", 0.3071, 0.1692, 0.2824], ["H", "2i", 0.3687, 0.4807, 0.9735], ["H", "2i", 0.3191, 0.9169, 0.2804], ["H", "2i", 0.4219, 0.1723, 0.7375], ["H", "2i", 0.4197, 0.3378, 0.3828], ["H", "2i", 0.4613, 0.4784, 0.8004], ["H", "2i", 0.4611, 0.0502, 0.8649], ["O", "2i", 0.0193, 0.7041, 0.4739], ["O", "2i", 0.1744, 0.4108, 0.2494], ["O", "2i", 0.4085, 0.6148, 0.4102], ["N", "2i", 0.1696, 0.5271, 0.6246], ["S", "2i", 0.216, 0.6587, 0.5105]], "relaxed_in": "r²SCAN+rVV10", "starting_structure": "a measured one from the Crystallography Open Database"}, "values": {"filled_shells": {"C 2p": {"electrons_per_atom": 2.9, "centre_eV": -4.17, "lower_mark_eV": -8.9, "upper_mark_eV": -0.5}, "H 1s": {"electrons_per_atom": 0.7, "centre_eV": -5.16, "lower_mark_eV": -10.1, "upper_mark_eV": -2.4}, "O 2p": {"electrons_per_atom": 4.7, "centre_eV": -3.34, "lower_mark_eV": -6.7, "upper_mark_eV": -0.9}, "N 2p": {"electrons_per_atom": 3.9, "centre_eV": -5.4, "lower_mark_eV": -10.3, "upper_mark_eV": -1.2}, "S 3p": {"electrons_per_atom": 1.5, "centre_eV": -7.32, "lower_mark_eV": -10.6, "upper_mark_eV": -4.1}}, "shares_within_0.3_eV_of_the_valence_band_top_percent": {"C 2p": 76, "O 2p": 19, "H 1s": 3, "N 2p": 1, "the rest": 1}, "shares_within_0.3_eV_of_the_conduction_band_bottom_percent": {"C 2p": 72, "O 2p": 9, "S 3p": 6, "H 1s": 3, "N 2p": 1, "the rest": 9}, "shares_of_the_highest_filled_state_percent": {"C 2p": 82, "O 2p": 12, "H 1s": 4, "N 2p": 1, "the rest": 1}, "shares_of_the_lowest_empty_state_percent": {"C 2p": 70, "O 2p": 10, "S 3p": 7, "H 1s": 3, "N 2p": 1, "the rest": 9}}, "ground_state": {"method": "r²SCAN+rVV10", "program": "our DFT code", "energy_above_hull_meV_per_atom": 192, "magnetic_order": "none"}, "notes_on_the_results": {"notes": ["What a shell has below the lowest energy that is counted, as in the 2s bands of N, O and F, is left out, so its count can be short. That limit may run through a band here, so the marks and centres of H 1s, N 2p and S 3p may depend on it.", "The remaining notes are on the crystal's structure and ground state.", "Its volume ends 8% smaller than in the measured structure from which it began. The calculation leaves out thermal and zero-point expansion."]}, "run_times": {"this_property": ["Our DFT code, r²SCAN+rVV10 single point with density of states (70 atoms, 36 k-points, 324-point k-mesh for the density of states): 5.0 min on 16 vCPUs (AMD EPYC)."]}}